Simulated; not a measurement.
{"formula": "Y2MnIr3P4", "space_group": "P-4m2", "property": "Mössbauer parameters", "of": {"nucleus": "193Ir"}, "method": {"name": "r²SCAN", "program": "dft", "known_error": "These runs use the DFT code's usual PAW data, as the ground state did."}, "notes": ["The hyperfine field rests on the calculated magnetic order, leaves out its orbital and dipolar parts, which can be as large, and isn't given as a value. It has hardly been tested at this nucleus, and may be several times off.", "Spin–orbit coupling is left out, which can move the gradients at and beside Ir. In our tests it moved some heavy elements' by next to nothing, and Bi's in Bi₂Se₃ by over half.", "The gradients are those of the magnetic state, whose order, uneven filling of the orbitals or slight distortion can give a site a gradient or an asymmetry that the structure's symmetry forbids.", "Where the asymmetry is near 1, the signs and Vzz's axis say little.", "A range runs over a site's atoms, which the magnetic state makes differ.", "The remaining notes are on the crystal's structure and ground state.", "A non-collinear magnetic order, of which none was calculated, may be lower.", "r²SCAN can give a metal moments that are too large, or that the real one lacks, and can choose the wrong order."], "caution": "Some of these results are doubtful; see the notes after them.", "structure": {"cell": {"a": 4.128, "c": 9.534}, "sites": [["Y", "2g", 0, 0.5, 0.2607], ["Mn", "1a", 0, 0, 0], ["Ir", "1b", 0.5, 0.5, 0], ["Ir", "2g", 0, 0.5, 0.6128], ["P", "1c", 0.5, 0.5, 0.5], ["P", "1d", 0, 0, 0.5], ["P", "2g", 0, 0.5, 0.8613]], "relaxed_in": "r²SCAN", "starting_structure": "a calculated one from the Alexandria database"}, "values": {"sites": {"Ir1": {"isomer_shift_mm_per_s": {"from": -0.73, "to": -0.71}, "quadrupole_splitting_mm_per_s": {"from": -0.64, "to": -0.55}, "Vzz_1e21_V_per_m2": {"from": -3.93, "to": -3.6}, "asymmetry": {"from": 0.02, "to": 0.55}, "Vzz_axis": "along c", "contact_hyperfine_field_T": null}, "Ir2": {"isomer_shift_mm_per_s": {"from": 0.79, "to": 0.83}, "quadrupole_splitting_mm_per_s": {"from": 1.03, "to": 1.18}, "Vzz_1e21_V_per_m2": {"from": 5.78, "to": 6.78}, "asymmetry": {"from": 0.76, "to": 0.99}, "contact_hyperfine_field_T": null}}, "mean_isomer_shift_mm_per_s": 0.3}, "ground_state": {"method": "r²SCAN", "program": "dft", "energy_above_hull_meV_per_atom": 75, "magnetic_order": "antiferromagnetic"}, "notes_on_the_results": {"notes": ["The parameters are for atoms at rest. Velocities are for the γ ray of 73 keV. The splitting has the sign of eQVzz, for the ground level's tabulated quadrupole moment Q of +751 mb (Stone, IAEA, INDC(NDS)-0833, 2021). A site's number counts its element's sites in the structure's order.", "At Ir1, a coarser mesh of k-points changes the quadrupole splitting by 0.04 mm/s.", "At Ir1 the calculation gives a contact hyperfine field of zero.", "At Ir2, a coarser mesh of k-points changes the quadrupole splitting by 0.07 mm/s.", "At Ir2 the asymmetry is so near 1 that the quadrupole splitting and Vzz have no sign.", "At Ir2 the calculation gives a contact hyperfine field of size 0.0 to 1.3 T.", "By Löwdin's projections in the DFT code, Ir1's d orbitals hold 8.17 electrons, and dxy + dx²−y² − (dxz + dyz)/2 − dz² is −0.03, with z along the axis of Vzz; Ir2's d orbitals hold 8.06 electrons, and dxy + dx²−y² − (dxz + dyz)/2 − dz² is −0.11, with z along the axis of Vzz. These counts move charge from anions to cations, so they compare only between sites with like neighbours, and to about 0.03 electron. A positive imbalance makes Vzz more positive, but uneven p orbitals, which aren't counted, often outweigh it.", "The isomer shift is against Ir metal, from the density at the nucleus by a straight line that is fitted to the measured shifts of 7 sites. So few sites make the known error itself unsure, and five of them are complex ions, which we calculated in salts of our own choice.", "The remaining notes are on the crystal's structure and ground state.", "In its magnetic order, a distortion shifts atoms by up to 0.02 Å, which is averaged out in the structure that is given."]}, "run_times": {"this_property": ["r²SCAN single point with electric field gradients (40 atoms, 160 k-points, spin-polarised): 8.5 min on 16 vCPUs (Intel Xeon).", "r²SCAN single point with electric field gradients on a coarser k-mesh as a check (40 atoms, 90 k-points, spin-polarised): 5.7 min on 16 vCPUs (Intel Xeon).", "r²SCAN single point (40 atoms, 288 k-points, spin-polarised): 12 min on 16 vCPUs (AMD EPYC).", "Together these used 6.9 vCPU-hours."]}}